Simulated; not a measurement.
{"property": "adsorption energy", "adsorbate": "GeEt4", "adsorbate_name": "tetraethylgermane", "adsorbate_formula": "C8H20Ge", "surface": "bare Cu(111)", "series": ["Adsorption of compounds of Ge on bare Cu(111), changing the ligands", "Adsorption of GeEt4 on the metals, nitrides and oxides that meet in selective deposition, changing the surface"], "definition": "The energy of the slab with one adsorbate, less those of the relaxed clean slab and the free adsorbate, so that a negative one means binding. It has no zero-point, thermal or spin–orbit term.", "method": "Plane-wave PAW DFT, with a dipole correction and Gaussian smearing of 0.2 eV, extrapolated to none. r²SCAN+rVV10 relaxed the slabs at a cutoff of 570 eV with a shifted 2×2 mesh, and their energies are single points with a shifted 3×3 mesh. rev-vdW-DF2 and vdW-DF2 each relaxed the lowest structure and its references again, with no search of its own (so a looser form may be lower in it) and with the slab scaled to its own lattice, at 510 eV (570 for vdW-DF2). The free adsorbate is in a box, at Γ with 0.01 eV of smearing, relaxed from a conformer that the learned potential OrbMol chose. The DFT code's cutoffs are the middle of a smooth edge, and its single points have its search for lower electronic states. The slab's runs have no spin.", "slab": "The slab was cut from the bulk crystal, with 4 atomic layers. The lowest 2 are held at the bulk's places. Its pattern was then repeated in a wider cell. Its cell has 108 Cu, and one adsorbate on one side, which is 0.67 per nm².", "search": "The learned potential PET-MAD with D3 and another learned potential proposed poses from 240 starts and 48 further moves. DFT took a few steps in 10 trials, and went on to relax 4. The search was for the whole molecule, and didn't look for its reactions, whose products may lie much lower. Starts were put in contact, so a barrier may lie between the gas and a structure here.", "known_errors": "Against 16 measured energies of NH₃ and small organic molecules on Cu, Ag, Au and Pt, r²SCAN+rVV10 failed our check. It missed them by 0.22 eV on average (31% of their mean), always binding too strongly, and changes between like cases by 0.22 eV (42%). The other methods' errors in the energies were 11% in rev-vdW-DF2, 34% in vdW-DF2 and 55% in RPBE (4 cases). None of those adsorbates had Ge. Against the RPA on its own structures, on Cu, Ru, Mo and TiN, r²SCAN+rVV10 bound molecules more strongly by 0.42 eV on average (44%, in 38 cases), and atoms and radicals by 0.45 eV (12%, in 17). rev-vdW-DF2 did so by 21% and 13%. In 70 random cases, two searches that were at least as thorough as this one differed by over 0.05 eV in five (by up to 1.2 eV, or about 50%), and in a sixth only one of them found a minimum with the molecule whole. So a lower structure is missed in a few per cent or more. In 25 cases, 1.3 to 2 times the area moved the energy by 0.02 eV on average (1%), and 0.19 at most. On ten metallic faces two more held layers moved CO's and O's energies by 0.06 eV on average (2%), and by 0.13 at most.", "adsorption_energy_eV": {"r²SCAN+rVV10": -0.85, "rev-vdW-DF2": -0.65, "vdW-DF2": -0.55}, "agreement": "The 3 functionals agree on the sign. They span 0.30 eV, or 35% of r²SCAN+rVV10's value.", "log10_of_the_desorption_rate_per_s": {"about": "Only an estimate, which takes the binding energy for the barrier. Its prefactor of 1e16 per second is assumed, and could be off by two or three powers of ten. Each 0.1 eV of error in the energy is about another, and r²SCAN+rVV10 mostly binds too strongly, so the true rate is probably higher, and may lie outside the range. A reaction may come first.", "150 °C": {"r²SCAN+rVV10": 6, "range_over_the_functionals": [6, 9]}, "300 °C": {"r²SCAN+rVV10": 9, "range_over_the_functionals": [9, 11]}}, "in_r²SCAN+rVV10": {"geometry": {"about": "A bond here is a distance within 0.4 Å of the sum of two covalent radii, or 0.3 Å with H, and a partial one within about 0.7 Å.", "binding": "Its H is near enough to the surface's Cu for a long or partial bond.", "bonds_to_the_surface": {"adsorbate H (which had bonds to 1 C) to surface Cu": {"ang": [2.14], "bond_index_ICOBI": [0.03]}}, "height_of_its_lowest_C_over_the_outermost_Cu_ang": 2.99, "its_most_changed_bonds_free_and_adsorbed_ang": {"C–H": [[1.094, 1.11], [1.094, 1.109], [1.092, 1.096], [1.093, 1.096]]}, "largest_move_in_the_slab_but_for_H_ang": {"Cu": 0.03}, "shortest_distance_to_its_periodic_images_ang": 6.24}, "parts_of_the_energy_eV": {"straining_the_slab": 0.0, "straining_the_adsorbate": 0.04, "between_its_periodic_images_without_the_slab": 0.0, "joining_the_two_in_those_shapes": -0.89}, "rVV10's_term_within_the_whole_eV": -0.6, "bader_charges_e": {"net_on_the_adsorbate's_atoms": -0.03, "at_its_closest_bonds_before_and_after": {"adsorbate H (which had bonds to 1 C)": [-0.02, -0.05], "surface Cu": [-0.03, 0.02]}}, "dipole_of_the_free_adsorbate_debye": 0.0, "work_function_clean_and_covered_eV": [4.94, 4.37], "d_band_centre_of_the_clean_site_from_the_fermi_level_eV": {"Cu": -2.6}, "other_relaxed_structures": [{"binding": "Its H is near enough to the surface's Cu for a long or partial bond.", "closest_bonds": ["adsorbate H (which had bonds to 1 C) to surface Cu, 2.10 Å"], "energy_from_the_same_zero_eV": -0.82}], "structure": {"about": "In Å, from the slab's nearest atom, with z along the outward normal.", "cell_ang": [[13.081, 0.0, 0.0], [-6.541, 11.329, 0.0], [0.0, 0.0, 30.0]], "adsorbate": ["Ge 1.07 -0.69 4.14", "C 2.35 1.68 5.20", "C 1.67 0.39 5.65", "H 1.68 2.30 4.60", "H 3.23 1.48 4.58", "H 2.68 2.29 6.05", "H 0.80 0.61 6.28", "H 2.35 -0.21 6.26", "C -1.49 0.72 3.60", "C -0.14 0.36 3.00", "H -1.37 1.33 4.50", "H -2.10 1.30 2.90", "H -2.06 -0.17 3.88", "H -0.29 -0.27 2.10", "H 0.40 1.25 2.66", "C 3.63 -2.11 3.59", "C 2.59 -1.17 2.99", "H 3.18 -3.05 3.90", "H 4.42 -2.34 2.88", "H 4.10 -1.66 4.47", "H 3.05 -0.24 2.63", "H 2.13 -1.65 2.10", "C -0.30 -3.17 3.49", "C 0.15 -2.34 4.69", "H -0.98 -2.61 2.85", "H 0.55 -3.47 2.87", "H -0.81 -4.09 3.79", "H -0.70 -2.06 5.32", "H 0.83 -2.91 5.33"], "nearest_atoms_of_the_slab": ["Cu 0.00 0.00 0.00", "Cu 2.20 -1.27 0.00", "Cu 4.38 -2.53 -0.01", "Cu -2.19 1.26 -0.01", "Cu 4.38 0.00 -0.01", "Cu 0.01 2.53 -0.01", "Cu -2.18 -1.27 -0.01", "Cu 2.19 -3.79 -0.01", "Cu 0.00 -2.53 -0.02", "Cu 2.20 1.27 -0.02", "Cu -2.18 -3.78 0.00", "Cu 0.01 -5.04 0.00", "Cu 6.55 -1.26 0.00", "Cu -2.17 3.77 0.00", "Cu 6.55 -3.78 0.00", "Cu -4.36 2.52 0.00", "Cu -4.35 0.00 0.00"]}}, "as_the_other_functionals_relaxed_it": {"rev-vdW-DF2": {"lattice_longer_by_percent": 1.3, "distance_from_its_H_to_Cu_ang": 2.25}, "vdW-DF2": {"lattice_longer_by_percent": 5.4, "binding": "No atom of it is within bonding distance of the surface, and it has no ordinary hydrogen bond.", "distance_from_its_H_to_Cu_ang": 2.49}}, "orbital_levels_from_the_vacuum_eV": {"about": "An empty level within 1.2 eV of the vacuum is left out.", "r²SCAN+rVV10": {"free_adsorbate": {"highest_filled": -6.41}}}, "runs_below": "They are those on the slab with its adsorbate, and any that ran out of memory. The references' had like inputs, and are left out with their warnings. The first steps were stopped after six on purpose, which the DFT code can call a failure.", "run_times": ["run in the DFT code that needed more memory, 2 runs: 45 to 134 s each on 8 vCPUs (AMD EPYC).", "relaxations with a learned potential, and not DFT (137 atoms): 47 s on one shared H100.", "search for poses with the learned potential PET-MAD-S 1.6.0 and D3 (137 atoms): 2,568 s on 16 vCPUs (AMD EPYC).", "r²SCAN+rVV10 first steps from several poses in the DFT code, 3 runs (137 atoms): 2,183 to 4,106 s each on 8 vCPUs (AMD EPYC).", "r²SCAN+rVV10 relaxation, 2 runs (137 atoms): 811 to 1,139 s each on 8 vCPUs (AMD EPYC).", "r²SCAN+rVV10 single point, 3 runs (137 atoms): 552 to 1,206 s each on 16 vCPUs (AMD EPYC).", "rev-vdW-DF2 relaxation (137 atoms): 529 s on 8 vCPUs (AMD EPYC).", "rev-vdW-DF2 single point (137 atoms): 137 s on 16 vCPUs (AMD EPYC).", "vdW-DF2 relaxation (137 atoms): 575 s on 16 vCPUs (AMD EPYC).", "vdW-DF2 single point (137 atoms): 166 s on 32 vCPUs (AMD EPYC)."]}